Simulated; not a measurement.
{"formula": "VMo2Pd8", "space_group": "C2/m", "property": "electric field gradients and quadrupole couplings", "method": {"name": "r²SCAN", "program": "our DFT code", "known_error": "In our tests on 74 crystals, none a known magnet or with a U, 83 quadrupole couplings lay typically 10% from the measured ones, but small ones can be far off, and in four salts with nearly degenerate d orbitals Fe's Mössbauer splittings were mostly 1.6 to 3 times too large."}, "notes": ["The gradients are for atoms at rest. Vzz is the tensor's principal value of largest size. A coupling is the size of eQVzz/h, for the isotope's tabulated quadrupole moment Q (Stone, IAEA, INDC(NDS)-0833, 2021). A site's number counts its element's sites in the structure's order.", "The gradients are those of the magnetic state, whose order, uneven filling of the orbitals or slight distortion can give a site a gradient or an asymmetry that the structure's symmetry forbids. Where it makes a site's atoms differ, the largest is given. An NQR line leaves out the hyperfine field of that order, which would split it.", "The remaining notes are on the crystal's structure and ground state.", "r²SCAN can give a metal moments that are too large, or that the real one lacks, and can choose the wrong order."], "caution": "Some of these results are doubtful; see the notes after them.", "structure": {"cell": {"a": 14.172, "b": 3.863, "c": 6.164, "beta": 104.74}, "sites": [["V", "2a", 0, 0, 0], ["Mo", "4i", 0.2714, 0, 0.376], ["Pd", "4i", 0.0913, 0, 0.4475], ["Pd", "4i", 0.1819, 0, 0.9134], ["Pd", "4i", 0.3639, 0, 0.8171], ["Pd", "4i", 0.4529, 0, 0.2685]], "relaxed_in": "r²SCAN", "starting_structure": "a calculated one from the Alexandria database"}, "values": {"sites": {"V": {"Vzz_1e21_V_per_m2": 1.38, "asymmetry": 0.7, "Vzz_axis": "along b", "isotope": "51V", "quadrupole_coupling_size_MHz": 1.74, "highest_NQR_line_MHz": 0.353}, "Mo": {"Vzz_1e21_V_per_m2": 1.41, "asymmetry": 0.16, "isotope": "95Mo", "quadrupole_coupling_size_MHz": 0.752, "highest_NQR_line_MHz": 0.224}, "Pd1": {"Vzz_1e21_V_per_m2": 3.43, "asymmetry": 0.01, "isotope": "105Pd", "quadrupole_coupling_size_MHz": 54.7, "highest_NQR_line_MHz": 16.4}, "Pd2": {"Vzz_1e21_V_per_m2": 2.41, "asymmetry": 0.11, "isotope": "105Pd", "quadrupole_coupling_size_MHz": 38.4, "highest_NQR_line_MHz": 11.5}, "Pd3": {"Vzz_1e21_V_per_m2": -5.96, "asymmetry": 0.74, "isotope": "105Pd", "quadrupole_coupling_size_MHz": 95.0, "highest_NQR_line_MHz": 26.3}, "Pd4": {"Vzz_1e21_V_per_m2": 4.2, "asymmetry": 0.51, "isotope": "105Pd", "quadrupole_coupling_size_MHz": 67.0, "highest_NQR_line_MHz": 19.2}}}, "ground_state": {"method": "r²SCAN", "program": "our DFT code", "energy_above_hull_meV_per_atom": 34, "magnetic_order": "antiferromagnetic"}, "notes_on_the_results": {"notes": ["By Löwdin's projections, V's d orbitals hold 3.68 electrons, and dxy + dx²−y² − (dxz + dyz)/2 − dz² is +0.10, with z along the axis of Vzz. These counts move charge from anions to cations, so they compare only between sites with like neighbours, and to about 0.03 electron. A positive imbalance makes Vzz more positive, but uneven p orbitals, which aren't counted, often outweigh it.", "The gradient at Pd1, Pd2, Pd3 and Pd4 is what is left of large parts that cancel. In our repeats of gradients over 0.3 × 10²¹ V/m² that passed our other checks, our DFT code's and VASP's sizes differed by over a quarter at 3 of 36 sites of Pd and 12 of 55 of Pt.", "At Mo, Pd1, Pd2, Pd3 and Pd4, a coarser mesh of k-points may change the gradient by up to a quarter, or by 0.04 × 10²¹ V/m² where it is small."]}, "run_times": {"this_property": ["Our DFT code, r²SCAN single point with electric field gradients (22 atoms, 640 k-points, spin-polarised): 3.5 min on 32 vCPUs (AMD EPYC).", "Our DFT code, r²SCAN single point with electric field gradients (22 atoms, 336 k-points, spin-polarised): 2.5 min on 16 vCPUs (AMD EPYC).", "Our DFT code, r²SCAN single point (22 atoms, 336 k-points, spin-polarised): 2.5 min on 16 vCPUs (AMD EPYC).", "Together these used 3.2 vCPU-hours."]}}